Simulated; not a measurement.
{"formula": "C13H12N4O7", "space_group": "P-1", "property": "Bader charges", "method": {"name": "r²SCAN+rVV10, with Bader's analysis of the density", "program": "our DFT code", "known_error": "In our tests on over 100 crystals, our DFT code's and VASP's mean charges of an element differed by 0.01 e in the median, and by about 0.3 e at most, in perchlorates, where our DFT code's match a calculation with all the electrons."}, "notes": ["Sites are numbered by element in the order of the structure's list, and are given only where an element's atoms differ by 0.05 e or more.", "A Bader charge is not an oxidation state: in a salt it's usually smaller, and in an alloy it also counts how the atoms share the space.", "Our own script averages the atoms' charges, and gives any maximum of the density on a bond between two like atoms of a non-metal or metalloid to those atoms.", "The remaining notes are on the crystal's structure and ground state.", "In a crystal of molecules, the gap in r²SCAN+rVV10 was typically 35 to 45% narrower than by G₀W₀ in our tests."], "values": {"mean_charges_e": {"C": 0.37, "H": 0.25, "O": -0.82, "N": -0.51}, "charges_of_unlike_sites_e": {"C1": -0.01, "C2": -0.04, "C3": 1.67, "C4": 0.04, "C5": 0.28, "C6": 0.05, "C7": 0.43, "C8": 0.9, "C9": 0.03, "C10": 1.11, "C11": 0.0, "C12": 0.31, "C13": 0.0, "H1": 0.55, "H2": 0.11, "H3": 0.16, "H4": 0.03, "H5": 0.16, "H6": 0.15, "H7": 0.49, "H8": 0.11, "H9": 0.65, "H10": 0.05, "H11": 0.05, "H12": 0.52, "O1": -1.25, "O2": -0.51, "O3": -1.23, "O4": -1.21, "O5": -0.52, "O6": -0.52, "O7": -0.49, "N1": -1.38, "N2": 0.33, "N3": -1.32, "N4": 0.31}, "mean_basin_volumes_Å3": {"C": 9.1, "H": 5.0, "O": 16.2, "N": 10.5}}, "structure": {"cell": {"a": 5.727, "b": 7.978, "c": 15.172, "alpha": 86.52, "beta": 85.6, "gamma": 79.99}, "sites": [["C", "2i", 0.0255, 0.242, 0.4205], ["C", "2i", 0.0362, 0.3272, 0.9221], ["C", "2i", 0.0688, 0.2851, 0.5105], ["C", "2i", 0.0648, 0.8434, 0.7478], ["C", "2i", 0.1174, 0.2461, 0.2608], ["C", "2i", 0.1416, 0.7593, 0.1031], ["C", "2i", 0.1564, 0.771, 0.1922], ["C", "2i", 0.1705, 0.2965, 0.3456], ["C", "2i", 0.1527, 0.8493, 0.5889], ["C", "2i", 0.1726, 0.3727, 0.7704], ["C", "2i", 0.1897, 0.3931, 0.8612], ["C", "2i", 0.1975, 0.8902, 0.6733], ["C", "2i", 0.3054, 0.8322, 0.0355], ["H", "2i", 0.0227, 0.7184, 0.3191], ["H", "2i", 0.0546, 0.3392, 0.9919], ["H", "2i", 0.1027, 0.8764, 0.8126], ["H", "2i", 0.2057, 0.9275, -0.0086], ["H", "2i", 0.258, 0.8871, 0.5311], ["H", "2i", 0.2875, 0.8317, 0.22], ["H", "2i", 0.3051, 0.4042, 0.6421], ["H", "2i", 0.3273, 0.4578, 0.8807], ["H", "2i", 0.3112, 0.3927, 0.4517], ["H", "2i", 0.4062, 0.7341, -0.0062], ["H", "2i", 0.431, 0.894, 0.0667], ["H", "2i", 0.4454, 0.4938, 0.7198], ["O", "2i", 0.0493, 0.7576, 0.4237], ["O", "2i", 0.2196, 0.2168, 0.1127], ["O", "2i", 0.2412, 0.3735, 0.5166], ["O", "2i", 0.3334, 0.3809, 0.357], ["O", "2i", 0.4012, 0.3791, 0.182], ["O", "2i", 0.4297, 1.0093, 0.7603], ["O", "2i", 0.5061, 0.965, 0.3823], ["N", "2i", -0.0045, 0.2947, 0.7479], ["N", "2i", 0.2542, 0.2835, 0.1805], ["N", "2i", 0.3206, 0.4246, 0.7065], ["N", "2i", 0.3852, 0.984, 0.6841]], "relaxed_in": "r²SCAN+rVV10", "starting_structure": "a measured one from the Crystallography Open Database"}, "ground_state": {"method": "r²SCAN+rVV10", "program": "our DFT code", "energy_above_hull_meV_per_atom": 355, "magnetic_order": "none"}, "run_times": {"this_property": ["Our DFT code, r²SCAN+rVV10 single point with Bader charges (72 atoms, 72 k-points): 78 s on 16 vCPUs (Intel Xeon)."]}}